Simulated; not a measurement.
{"formula": "MgPt3Zn2", "space_group": "Cmmm", "property": "orbital make-up of the electronic states", "method": {"name": "r²SCAN, with Löwdin's projections of the states", "program": "our DFT code", "known_error": "In our tests on 61 crystals, our DFT code and VASP agreed within 0.05 eV on a centre and 1 point on a share nine times in ten, but another choice of orbitals often changes a share by 10 to 60% of itself, and typically moves a centre by 0.1 eV, or by 0.3 for an early metal's d and 0.7 for a metal's p."}, "notes": ["Our DFT code projects the states on free atoms' orbitals, made orthogonal by Löwdin's method, and our own script averages over energy, so counts and shares are approximate.", "A shell's centre is the mean energy of the middle 80% of its filled states, over all its element's atoms, and its marks are the means around their 10% and 90% points. Its count includes its share of the bonds, so a formally empty shell has one too.", "In our tests against measurement (in arXiv:1505.05245 and arXiv:2007.11150), r²SCAN put the d states of Zn and Cd 1.6 to 3.2 eV too high.", "Energies are from the Fermi level, and states are counted down to −12 eV, or −17 for Zn 3d. A shell may have gaps between its marks, so its centre is a mean and needn't be a level. Weight in a distant band can pull a mark far out, and the centre too.", "Densities of states are of both spins, and are converged to about 5%, except beside narrow peaks and in dips. Those at the Fermi level are averaged over about 0.1 eV, so beside a steep edge they take in its tail.", "These states are calculated without spin–orbit coupling, which would split Pt 5d."], "caution": "Some of these results are doubtful; see the notes after them.", "structure": {"cell": {"a": 4.077, "b": 12.229, "c": 7.007}, "sites": [["Mg", "4i", 0, 0.1639, 0], ["Pt", "4k", 0, 0, 0.2591], ["Pt", "8n", 0, 0.3343, 0.2577], ["Zn", "2b", 0.5, 0, 0], ["Zn", "2c", 0.5, 0, 0.5], ["Zn", "4j", 0, 0.1681, 0.5]], "relaxed_in": "r²SCAN", "starting_structure": "a calculated one from the Alexandria database"}, "values": {"filled_shells": {"Pt 5d": {"electrons_per_atom": 9.3, "centre_eV": -3.32, "lower_mark_eV": -5.7, "upper_mark_eV": -1.6}, "Zn 3d": {"electrons_per_atom": 10.0, "centre_eV": -7.36, "lower_mark_eV": -7.8, "upper_mark_eV": -6.2}}, "states_at_the_fermi_level_per_eV_per_atom": 0.22, "mean_states_per_eV_per_atom_in_ranges_from_the_fermi_level": {"−1.5 to 0 eV": 0.35, "−0.3 to 0 eV": 0.23, "0 to 0.3 eV": 0.2, "0 to 1.5 eV": 0.25}, "shares_at_the_fermi_level_percent": {"Pt 5d": 39, "Zn 3d": 1, "the rest": 60}, "states_at_the_fermi_level_per_eV_per_atom_of_its_element": {"Pt 5d": 0.17, "Zn 3d": 0.008}}, "ground_state": {"method": "r²SCAN", "program": "our DFT code", "energy_above_hull_meV_per_atom": 2, "magnetic_order": "none"}, "notes_on_the_results": {"notes": ["Within 1.5 eV of the Fermi level the density of states, per eV and atom and averaged over about 0.1 eV, is highest (0.78) at the lower end of that range. Within 1.5 eV of the Fermi level it is lowest (0.17) at +0.45 eV.", "The rest of the states lies in shells that aren't named, such as most elements' outer s, or in no orbital, as between the atoms. At the Fermi level it is so large that the named shells are a poor description. Most metals' empty p shells aren't projected on, so their neighbours' counts and shares take in part of that weight."]}, "run_times": {"this_property": ["Our DFT code, r²SCAN single point with density of states (12 atoms, 405 k-points, 2,890-point k-mesh for the density of states): 31 s on 16 vCPUs (AMD EPYC)."]}}